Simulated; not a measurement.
{"material": "amorphous SiO₂/largely crystalline HfO₂ with an oxide layer of 50% Ba and 50% Tl, at 10.9×10¹⁴ cations/cm²", "family": "thinner and thicker dipole layers between amorphous silica and largely crystalline hafnia", "design": {"dopant": "Tl", "codopant": "Ba", "share": 50, "cations": 12}, "added_cations_1e14_per_cm2": {"Ba": 5.44, "Tl": 5.44}, "method": "Learned potentials made this structure. NEP89 quenched the two films, and PET-MAD relaxed them, and then, with every mass set to 25 u, melted the middle of the stack at 5000 K, held it at 3200 K for 4.5 ps, cooled it to 1400 K in 9 ps and then to 100 K, and relaxed it. r²SCAN at 500 eV (PAW, Γ point, dipole correction) then relaxed it for up to 12 steps, towards 0.12 eV/Å. Atoms tagged 0 stayed where the potentials put them, and those tagged 2 moved as one body. The undoped stacks' and crystalline oxides' values were calculated beforehand in the DFT code, with the same PAW files. A threshold shift is the vacuum step of a blank, which is the same stack with a layer of HfO₂, less this stack's. The blank's layer has as many cations as this one. What HSE06 adds to the blank is taken from a blank with eight. No cell was tested for whether bonds still join the silica to the hafnia.", "check_against_measurements": "At this dose the method failed its check. With La, Al and Y, mean shifts from the blank were 0.37 V off, where predicting no shift gives 0.29, though the three came out in the measured order. From the stack with no layer, which wasn't the check's zero, they were 0.20 V off. The measured values were interpolated or scaled from other doses, and the other elements and quantities are unchecked at this one. No measured shift was compared for Ba. No measured shift was compared for Tl.", "limits": "There is no silicon channel, gate metal or fixed charge, and the layer was put at the interface by hand. The potentials have no explicit long-range electrostatics. PET-MAD's energies favour large dipoles more than r²SCAN's do, so it probably exaggerates differences between layers. The slab's free faces can set its gap. The melt's height is fixed by an assumed volume for each oxide, which the added thickness mostly repeats.", "note": "This is one small glass. Its step scatters from glass to glass by 0.6 to 1.2 V, depending on the layer, so only the mean of many is a prediction. A state's shares are as the DFT code divides it among the atoms, and another division would give other shares.", "zero_of_the_shifts": "The blank only adds HfO₂ to HfO₂, which should shift nothing, yet its vacuum step lies 0.41 ± 0.05 V from that of the stack with no layer, for an unknown cause. So the zero of these shifts is unsure by about that much, and those from the blank were mostly more negative than the measured ones.", "threshold_shift_of_all_cells_V": {"mean": -1.543, "standard_error": 0.081, "cells": 124, "mean_from_the_stack_with_no_layer": -1.138}, "r2SCAN": {"vacuum_step_hafnia_less_silica_eV": -0.275, "slab_gap_eV": 2.996, "highest_filled_state_shares": {"O": 0.59, "Si": 0.01, "Hf": 0.03, "Ba": 0.02, "Tl": 0.36}, "lowest_empty_state_shares": {"O": 0.28, "Si": 0.01, "Hf": 0.01, "Ba": 0.07, "Tl": 0.63}, "threshold_shift_V": -1.183, "largest_force_left_eV_per_angstrom": 0.085, "dopants": {"Ba": {"effective_coordination_number": 5.2, "oxygen_bond_angstrom": 2.69, "share_of_its_oxygens_on_Si": 0.5, "share_of_its_oxygens_on_Hf": 0.5}, "Tl": {"effective_coordination_number": 2.69, "oxygen_bond_angstrom": 2.442, "share_of_its_oxygens_on_Si": 0.81, "share_of_its_oxygens_on_Hf": 0.25}}, "Si_O_Si_bridges": 42, "oxygens_on_one_Si": 11, "O_O_bonds": 0}, "structure_from_the_learned_potentials": {"cell_angstrom": [10.5, 10.5, 31.0], "elements": "O O O O O O O O O Si O O Si Si O Si Si Si O O O O O O O Si O O O O O Si O O O O O O O O O O Si Si Si O Si O O O Si O O O Si Si O O Si Si Si O Si O Si Si O O Si O Si Si O Hf O O O O O O O Hf Hf O O O Hf Hf O Hf O O O Hf Hf O Hf O O O Hf O O O O O O Hf O O O O Hf O O Hf O Hf Hf O O O O Hf O Hf O O O O O Hf O Hf Hf O Hf Hf O Hf O Hf O O Ba O Ba O Ba Ba Tl Tl O O O Tl O Ba Ba Tl Tl O O Tl O", "tags": "100100010010101110101101110110001101111000110010000000101110111110110000222121121221112121122211111112121211212221111122122112111222221221222122111111111111111111111", "positions_angstrom": [[7.527, 4.528, 12.857], [7.977, 2.748, 6.988], [0.426, 9.484, 7.57], [3.238, 9.38, 12.684], [2.584, 2.646, 5.86], [4.185, 0.449, 6.321], [9.515, 9.741, 5.383], [1.724, 5.564, 10.072], [2.039, 4.202, 7.886], [7.746, 1.691, 8.183], [2.499, 2.125, 10.583], [6.371, 1.012, 7.726], [1.915, 0.915, 9.598], [0.568, 9.525, 5.944], [9.041, 2.368, 12.886], [5.197, 4.667, 9.697], [1.46, 6.385, 11.501], [9.56, 9.828, 8.358], [5.59, 0.413, 10.303], [1.297, 8.131, 5.446], [8.43, 6.403, 10.159], [4.438, 8.391, 10.58], [8.597, 4.931, 5.746], [4.292, 10.326, 14.994], [7.511, 2.18, 9.709], [2.918, 4.918, 13.65], [0.085, 3.268, 6.358], [8.109, 8.294, 12.079], [6.49, 2.258, 12.077], [8.351, 9.051, 7.602], [9.152, 0.88, 8.188], [5.559, 10.349, 6.979], [4.461, 5.015, 14.088], [0.057, 5.864, 11.991], [2.138, 6.81, 7.622], [0.373, 0.774, 9.937], [9.418, 8.98, 9.811], [7.076, 2.559, 14.697], [2.62, 6.161, 12.628], [9.245, 4.48, 8.33], [2.243, 1.184, 8.012], [7.773, 6.522, 7.697], [8.25, 8.034, 10.472], [3.015, 8.936, 11.145], [9.147, 3.828, 6.822], [1.614, 5.299, 5.563], [7.544, 2.925, 13.194], [8.038, 7.598, 5.36], [1.598, 0.23, 5.61], [6.657, 4.666, 8.957], [1.607, 3.85, 6.368], [4.051, 5.562, 8.88], [10.165, 6.702, 6.726], [6.602, 9.758, 5.839], [6.104, 1.937, 10.567], [1.216, 6.734, 6.287], [2.737, 3.629, 12.667], [6.059, 7.237, 13.395], [5.492, 9.353, 9.789], [2.69, 1.112, 6.443], [6.916, 8.6, 13.242], [1.734, 7.945, 11.08], [4.391, 10.335, 13.4], [6.851, 8.525, 9.902], [2.671, 2.073, 12.231], [8.066, 5.465, 8.878], [5.016, 3.066, 9.989], [2.736, 10.115, 10.09], [8.619, 6.443, 6.324], [5.19, 9.317, 8.211], [2.451, 5.576, 8.634], [8.099, 9.102, 5.99], [5.651, 3.912, 23.822], [4.182, 7.413, 25.21], [2.886, 2.166, 25.584], [2.322, 7.558, 16.344], [5.328, 9.163, 25.635], [7.013, 5.643, 21.971], [0.441, 5.474, 18.055], [8.181, 3.914, 23.632], [4.212, 8.885, 21.22], [6.768, 5.663, 24.113], [1.517, 2.166, 24.11], [2.135, 2.12, 21.851], [9.498, 5.697, 21.643], [1.717, 7.428, 19.976], [1.519, 9.165, 24.107], [0.456, 5.647, 20.169], [0.08, 2.163, 25.636], [3.113, 0.243, 21.469], [6.93, 7.628, 19.886], [2.887, 9.168, 25.582], [2.885, 5.669, 25.583], [4.182, 0.413, 25.212], [8.254, 4.083, 21.489], [5.884, 2.399, 17.903], [3.16, 4.074, 21.504], [7.212, 0.304, 19.778], [4.725, 3.327, 20.642], [1.958, 4.052, 19.94], [5.754, 9.286, 19.917], [2.932, 7.415, 23.625], [1.741, 9.195, 21.998], [5.326, 5.662, 25.635], [9.987, 0.815, 20.609], [8.136, 5.666, 25.589], [7.324, 2.151, 21.878], [6.078, 2.134, 19.791], [0.401, 3.915, 23.823], [6.935, 9.207, 21.986], [0.402, 7.415, 23.822], [0.08, 9.164, 25.635], [9.432, 7.414, 25.215], [0.108, 9.355, 18.259], [7.354, 3.818, 19.721], [2.03, 5.734, 16.777], [7.604, 8.923, 14.642], [0.372, 9.146, 20.168], [4.18, 3.912, 25.213], [8.182, 0.414, 23.63], [1.918, 4.804, 14.935], [8.138, 2.166, 25.59], [8.183, 7.413, 23.631], [0.862, 2.174, 19.908], [1.664, 5.664, 21.997], [6.769, 2.165, 24.115], [4.914, 8.874, 18.22], [1.942, 0.232, 19.868], [9.433, 9.062, 21.632], [2.931, 0.415, 23.626], [5.654, 0.415, 23.823], [9.434, 0.413, 25.214], [0.403, 0.414, 23.819], [1.517, 5.666, 24.109], [2.942, 7.383, 21.549], [5.328, 2.163, 25.64], [6.77, 9.164, 24.112], [8.286, 0.27, 21.517], [5.656, 7.413, 23.822], [9.432, 3.914, 25.216], [8.137, 9.167, 25.588], [8.23, 7.38, 21.41], [2.929, 3.915, 23.628], [0.079, 5.665, 25.637], [4.777, 2.865, 15.729], [4.016, 1.33, 12.78], [4.891, 7.626, 15.804], [0.624, 2.156, 18.025], [9.037, 3.467, 17.69], [10.288, 3.277, 10.903], [7.613, 0.295, 16.055], [9.146, 7.693, 17.515], [3.846, 5.262, 17.192], [1.311, 1.503, 12.838], [5.861, 9.818, 12.844], [5.628, 5.56, 12.123], [9.68, 7.326, 19.862], [2.439, 9.935, 17.363], [5.49, 5.559, 19.184], [0.068, 2.082, 14.71], [9.156, 6.015, 13.966], [9.936, 3.653, 20.269], [4.716, 0.674, 20.367], [10.412, 10.038, 12.228], [4.128, 5.864, 21.231]]}, "structure_after_r2SCAN": {"cell_angstrom": [10.5, 10.5, 31.0], "elements": "O O O O O O O O O Si O O Si Si O Si Si Si O O O O O O O Si O O O O O Si O O O O O O O O O O Si Si Si O Si O O O Si O O O Si Si O O Si Si Si O Si O Si Si O O Si O Si Si O Hf O O O O O O O Hf Hf O O O Hf Hf O Hf O O O Hf Hf O Hf O O O Hf O O O O O O Hf O O O O Hf O O Hf O Hf Hf O O O O Hf O Hf O O O O O Hf O Hf Hf O Hf Hf O Hf O Hf O O Ba O Ba O Ba Ba Tl Tl O O O Tl O Ba Ba Tl Tl O O Tl O", "tags": "100100010010101110101101110110001101111000110010000000101110111110110000222121121221112121122211111112121211212221111122122112111222221221222122111111111111111111111", "positions_angstrom": [[7.736, 4.441, 12.545], [7.977, 2.748, 6.988], [0.426, 9.484, 7.57], [3.224, 9.357, 12.647], [2.584, 2.646, 5.86], [4.185, 0.449, 6.321], [9.515, 9.741, 5.383], [1.72, 5.549, 10.06], [2.039, 4.202, 7.886], [7.746, 1.691, 8.183], [2.525, 2.104, 10.489], [6.371, 1.012, 7.726], [1.903, 0.882, 9.576], [0.568, 9.525, 5.944], [9.109, 2.191, 12.706], [5.198, 4.657, 9.696], [1.516, 6.359, 11.502], [9.56, 9.828, 8.358], [5.603, 0.393, 10.283], [1.297, 8.131, 5.446], [8.454, 6.408, 10.15], [4.426, 8.367, 10.555], [8.597, 4.931, 5.746], [4.31, 10.386, 14.89], [7.514, 2.174, 9.706], [3.131, 4.875, 13.498], [0.085, 3.268, 6.358], [8.199, 8.348, 12.051], [6.504, 2.199, 12.077], [8.351, 9.051, 7.602], [9.152, 0.88, 8.188], [5.559, 10.349, 6.979], [4.665, 4.982, 13.95], [0.153, 5.79, 12.047], [2.138, 6.81, 7.622], [0.365, 0.769, 9.929], [9.438, 8.977, 9.788], [7.29, 2.692, 14.612], [2.75, 6.155, 12.554], [9.245, 4.48, 8.33], [2.243, 1.184, 8.012], [7.773, 6.522, 7.697], [8.281, 8.043, 10.456], [2.994, 8.906, 11.112], [9.147, 3.828, 6.822], [1.614, 5.299, 5.563], [7.676, 2.879, 13.06], [8.038, 7.598, 5.36], [1.598, 0.23, 5.61], [6.657, 4.666, 8.957], [1.607, 3.85, 6.368], [4.051, 5.562, 8.88], [10.165, 6.702, 6.726], [6.602, 9.758, 5.839], [6.109, 1.916, 10.561], [1.216, 6.734, 6.287], [3.006, 3.656, 12.428], [6.247, 7.152, 13.287], [5.496, 9.331, 9.79], [2.69, 1.112, 6.443], [6.983, 8.585, 13.192], [1.719, 7.916, 11.063], [4.411, 10.301, 13.308], [6.856, 8.5, 9.913], [2.781, 2.094, 12.111], [8.066, 5.465, 8.878], [5.031, 3.05, 9.983], [2.718, 10.076, 10.051], [8.619, 6.443, 6.324], [5.19, 9.317, 8.211], [2.451, 5.576, 8.634], [8.099, 9.102, 5.99], [5.99, 3.486, 23.502], [4.52, 6.986, 24.889], [3.225, 1.74, 25.264], [2.572, 7.318, 16.148], [5.667, 8.736, 25.315], [7.328, 5.226, 21.641], [0.677, 5.092, 17.794], [8.52, 3.488, 23.312], [4.512, 8.456, 20.872], [7.107, 5.236, 23.793], [1.856, 1.739, 23.789], [2.457, 1.699, 21.518], [9.811, 5.28, 21.355], [2.025, 6.998, 19.642], [1.857, 8.738, 23.787], [0.758, 5.231, 19.896], [0.418, 1.736, 25.316], [3.427, -0.188, 21.155], [7.26, 7.245, 19.555], [3.226, 8.741, 25.262], [3.224, 5.242, 25.263], [4.52, -0.014, 24.892], [8.576, 3.665, 21.196], [6.219, 1.933, 17.591], [3.467, 3.653, 21.17], [7.559, -0.089, 19.456], [5.009, 2.938, 20.241], [2.255, 3.636, 19.614], [6.084, 8.916, 19.634], [3.27, 6.988, 23.305], [2.054, 8.767, 21.674], [5.665, 5.236, 25.314], [10.326, 0.407, 20.334], [8.475, 5.239, 25.268], [7.634, 1.737, 21.564], [6.399, 1.728, 19.496], [0.74, 3.489, 23.503], [7.264, 8.792, 21.667], [0.741, 6.988, 23.502], [0.419, 8.738, 25.315], [9.771, 6.988, 24.895], [0.274, 9.006, 17.995], [7.66, 3.415, 19.43], [2.289, 5.508, 16.614], [7.607, 8.914, 14.613], [0.682, 8.722, 19.872], [4.519, 3.485, 24.893], [8.52, -0.012, 23.31], [2.138, 4.628, 14.76], [8.477, 1.74, 25.269], [8.522, 6.987, 23.31], [1.182, 1.751, 19.606], [1.982, 5.242, 21.677], [7.108, 1.738, 23.794], [5.238, 8.624, 17.939], [2.273, -0.181, 19.537], [9.752, 8.652, 21.324], [3.27, -0.012, 23.306], [5.992, -0.012, 23.502], [9.773, -0.014, 24.893], [0.742, -0.012, 23.498], [1.856, 5.239, 23.789], [3.25, 6.964, 21.226], [5.667, 1.737, 25.319], [7.108, 8.737, 23.792], [8.616, -0.137, 21.206], [5.994, 6.987, 23.501], [9.77, 3.487, 24.896], [8.476, 8.74, 25.267], [8.54, 6.97, 21.106], [3.268, 3.488, 23.308], [0.418, 5.238, 25.317], [4.941, 2.67, 15.572], [4.09, 1.27, 12.611], [5.145, 7.403, 15.723], [0.941, 1.698, 17.716], [9.313, 3.175, 17.488], [10.318, 3.315, 10.829], [7.97, 0.251, 16.018], [9.267, 7.39, 17.333], [4.106, 4.992, 16.98], [1.434, 1.626, 12.819], [5.864, 9.727, 12.768], [5.765, 5.532, 12.014], [9.988, 6.909, 19.578], [2.496, 9.797, 16.961], [5.837, 5.174, 18.928], [0.254, 2.505, 14.554], [9.133, 5.984, 13.897], [10.247, 3.222, 19.989], [5.089, 0.284, 20.187], [10.349, 10.229, 12.3], [4.43, 5.443, 20.918]]}, "run_times": ["melt and quench of 2 cells with the learned potential PET-MAD, 64 runs (165 atoms): 3,746 to 5,618 s each on 4 vCPUs (AMD EPYC).", "r²SCAN relaxation, 124 runs (165 atoms): 135 to 843 s each on 16 vCPUs (AMD EPYC, Intel Xeon).", "HSE06 single point, 4 runs (165 atoms): 507 to 550 s each on 16 vCPUs (AMD EPYC)."]}